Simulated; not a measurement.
{"material": "amorphous Nb₅₈Zr₃₀Ti₇Hf₅ oxide", "family": "optical oxide films and glasses", "design": {"base": "Nb", "second": "Zr", "second_percent": 30, "third": "Ti", "third_percent": 7, "fourth": "Hf", "fourth_percent": 5}, "nominal_atomic_percent": {"Hf": 1.52, "Nb": 17.63, "O": 69.6, "Ti": 2.13, "Zr": 9.12}, "method": "One cell of this glass, which learned potentials quenched from the melt and DFT then relaxed. One cell's values scatter about the glass's. Springs kept the hot anions from pairing. So fast a quench leaves more disorder than a real glass has, and the composition may really crystallise or unmix. VASP then calculated the cells in r²SCAN+rVV10 at one k-point, without spin. A cell counts as relaxed if no force is over 0.15 eV/Å. A learned potential proposes how the ions follow a strain or a field, and directions in which it slides are pinned. That can leave one cell's modulus a fifth too high. The moduli are Voigt's averages, an upper bound. Neighbours are counted within 1.32 times the cation's usual distance to its three nearest anions, and their means are over the cations. The mean bond length averages each kind of bond's median. The formation energy is from the elements' crystals and molecules, whose runs had their own cutoff and k-meshes, with no correction. The electrons' responses are plain r²SCAN's. The spectrum is of independent electrons on a finer mesh, with the empty bands raised by HSE06's shift. Tauc's line is fitted where α is 30,000 to 200,000 per cm, and no gap is given where it ends well below the cells' lowest transitions. The index is at 633 nm, from ε∞ in a finite field, with that spectrum's dispersion.", "check_against_measurements": {"summary": "Against measurements on dense films and bulk glasses of oxides and oxynitrides, this method's mean error, and its root-mean-square error in a change, were: density 1% low and 5% (45 cases); Young's modulus 18% low and 21% (29 cases); index 1% high and 3% (34 cases); dielectric constant κ 3% low and 37% (76 cases); Tauc gap 13% low and 23% (31 cases, and 1 with no value). Over amorphous materials of all sorts, they were 1% high and 2% for 50 bond lengths, and 1% high and 13% for 53 coordination numbers. No formation energy or thermal conductivity was compared.", "properties": {"density": {"bar": "met", "least_change_taken_as_resolved": "12%"}, "Young's modulus": {"bar": "missed, with an error in a change of 21% (23% among films), against a bar of 11% and 64% for predicting no change", "least_change_taken_as_resolved": "26%"}, "refractive index": {"bar": "missed, with an error in a change of 4.1% among films, against a bar of 3.5% and 19% for predicting no change", "least_change_taken_as_resolved": "7%"}, "dielectric constant κ": {"bar": "missed, with an error in a change of 37% (45% among films), against a bar of 15% and 90% for predicting no change", "least_change_taken_as_resolved": "57%"}, "Tauc gap": {"bar": "missed, with an error in a change of 23%, against a bar of 9% and 39% for predicting no change", "least_change_taken_as_resolved": "26%"}, "mean bond length": {"bar": "missed, with an error in a change of 2.7% among films, against a bar of 2% and 22% for predicting no change", "least_change_taken_as_resolved": "4%"}, "mean coordination number": {"bar": "missed, with an error in a change of 13% (15% among films), against a bar of 10% and 69% for predicting no change", "least_change_taken_as_resolved": "17%"}}}, "known_limit": "In the comparison with measurements, five of nine films with much La or Zr had a calculated κ of 1.6 to 1.8 times the measured one, though two of LaLuO₃ had a third too little. So a rise in κ that comes from adding either may not be real.", "atoms_in_the_cell": {"Hf": 2, "Nb": 18, "O": 71, "Ti": 2, "Zr": 9}, "density_g_per_cm3": 4.857, "youngs_modulus_gpa": 90.245, "mean_coordination": 5.774, "mean_bond_length_angstrom": 2.01, "formation_energy_ev_per_atom": -3.136, "static_dielectric_constant": 19.992, "refractive_index": 2.182, "tauc_gap_ev": 4.188, "bulk_modulus_gpa": 71.472, "shear_modulus_gpa": 34.991, "electronic_dielectric_constant": 4.536, "hse06_gap_between_levels_at_gamma_ev": 4.103, "failures": [], "structure_from_the_learned_potential": {"cubic_cell_side_angstrom": 11.214, "positions_angstrom": {"Hf": [[4.696, 2.607, 6.068], [4.918, 3.387, 9.848]], "Nb": [[2.984, 6.886, 4.624], [7.741, 2.031, 6.511], [7.236, 8.827, 10.635], [5.286, 7.31, 1.922], [6.016, 5.538, 5.34], [7.512, 0.675, 10.01], [4.025, 10.432, 6.649], [7.646, 9.65, 6.927], [3.291, 5.01, 0.823], [0.447, 9.262, 5.722], [1.62, 6.173, 8.103], [9.646, 6.604, 5.973], [10.623, 1.344, 10.866], [0.303, 11.203, 2.73], [10.962, 4.343, 1.635], [10.579, 0.775, 7.714], [8.411, 1.931, 2.84], [7.771, 9.386, 3.169]], "O": [[0.898, 9.371, 9.446], [0.401, 1.768, 9.242], [7.658, 9.354, 5.075], [7.126, 7.254, 9.623], [4.991, 3.802, 0.652], [8.881, 7.794, 3.031], [3.301, 1.783, 9.821], [9.94, 5.996, 1.576], [4.096, 0.441, 1.551], [7.637, 10.042, 9.053], [8.087, 9.199, 1.086], [7.501, 1.716, 8.473], [10.813, 9.966, 7.356], [1.54, 4.339, 8.143], [3.351, 4.678, 10.211], [3.701, 1.0, 7.01], [4.266, 3.324, 7.902], [8.686, 8.131, 7.432], [9.37, 8.293, 10.457], [7.804, 6.422, 5.127], [4.995, 6.948, 4.733], [2.428, 9.457, 7.045], [3.076, 9.676, 10.982], [5.742, 9.572, 6.934], [6.18, 1.1, 6.079], [4.611, 5.538, 2.366], [5.935, 6.065, 7.134], [10.276, 1.38, 2.428], [10.752, 3.155, 0.192], [9.692, 2.252, 7.044], [6.704, 2.229, 2.217], [6.239, 10.574, 10.88], [3.536, 6.915, 0.665], [0.4, 3.655, 3.183], [1.798, 1.349, 3.366], [2.692, 6.442, 6.436], [4.041, 10.389, 8.835], [9.144, 5.5, 7.427], [2.572, 2.983, 5.959], [10.154, 8.394, 5.176], [3.137, 3.546, 2.23], [1.674, 8.252, 4.677], [8.407, 2.169, 4.664], [0.536, 0.308, 0.601], [8.013, 0.002, 2.99], [2.042, 10.246, 2.527], [4.569, 4.304, 4.858], [1.029, 1.063, 7.006], [0.229, 10.758, 4.654], [0.248, 6.617, 9.341], [6.806, 4.537, 3.737], [5.852, 1.639, 10.394], [9.043, 3.785, 2.372], [6.035, 8.901, 2.878], [2.858, 7.345, 8.974], [3.87, 10.561, 4.776], [8.62, 0.029, 6.788], [1.358, 5.076, 0.983], [2.164, 5.468, 3.916], [3.584, 7.97, 2.915], [4.275, 1.982, 3.979], [0.679, 7.927, 1.003], [0.192, 7.237, 6.975], [5.652, 8.194, 0.292], [6.964, 6.478, 1.937], [6.682, 3.616, 6.394], [10.428, 9.78, 2.316], [6.629, 4.301, 9.45], [9.663, 0.306, 9.449], [8.642, 1.299, 0.207], [10.131, 5.596, 4.571]], "Ti": [[2.652, 9.152, 9.136], [3.402, 0.39, 3.209]], "Zr": [[2.423, 8.614, 1.336], [9.958, 8.059, 1.236], [8.423, 5.675, 3.139], [4.271, 0.216, 10.722], [2.259, 2.401, 8.038], [7.36, 5.732, 8.426], [10.548, 8.321, 8.821], [5.228, 3.51, 2.7], [2.227, 3.319, 4.02]]}}, "structure_relaxed_by_dft": {"cubic_cell_side_angstrom": 11.175, "positions_angstrom": {"Hf": [[4.662, 2.582, 6.04], [4.897, 3.418, 9.78]], "Nb": [[2.982, 6.848, 4.632], [7.742, 2.009, 6.399], [7.184, 8.824, 10.626], [5.277, 7.305, 1.958], [6.019, 5.485, 5.341], [7.474, 0.727, 9.956], [4.036, 10.392, 6.645], [7.641, 9.601, 6.95], [3.272, 5.019, 0.798], [0.48, 9.263, 5.72], [1.642, 6.118, 8.133], [9.646, 6.557, 5.946], [10.568, 1.319, 10.94], [0.313, 11.166, 2.676], [10.919, 4.328, 1.576], [10.511, 0.767, 7.738], [8.362, 1.912, 2.698], [7.828, 9.352, 3.2]], "O": [[0.891, 9.324, 9.435], [0.389, 1.702, 9.257], [7.74, 9.347, 5.093], [6.984, 7.27, 9.626], [4.932, 3.805, 0.627], [8.88, 7.735, 3.025], [3.277, 1.809, 9.79], [9.895, 5.968, 1.531], [4.09, 0.437, 1.566], [7.624, 10.028, 9.023], [8.078, 9.192, 1.09], [7.475, 1.723, 8.416], [10.738, 9.904, 7.356], [1.484, 4.287, 8.113], [3.328, 4.734, 10.126], [3.675, 0.991, 6.994], [4.239, 3.327, 7.855], [8.634, 8.038, 7.435], [9.301, 8.205, 10.408], [7.792, 6.386, 5.091], [4.986, 6.902, 4.729], [2.418, 9.44, 7.022], [3.06, 9.678, 10.938], [5.75, 9.502, 6.912], [6.153, 1.063, 6.058], [4.57, 5.523, 2.358], [5.969, 6.023, 7.131], [10.259, 1.384, 2.16], [10.726, 3.182, 0.1], [9.657, 2.259, 7.028], [6.644, 2.21, 2.15], [6.205, 10.574, 10.818], [3.542, 6.918, 0.656], [0.356, 3.611, 3.135], [1.77, 1.336, 3.357], [2.669, 6.399, 6.435], [4.053, 10.365, 8.796], [9.158, 5.463, 7.413], [2.529, 2.94, 5.929], [10.168, 8.328, 5.18], [3.099, 3.53, 2.213], [1.7, 8.246, 4.683], [8.386, 2.145, 4.566], [0.599, 0.212, 0.585], [8.035, 0.016, 2.956], [2.019, 10.199, 2.541], [4.521, 4.294, 4.836], [1.0, 0.998, 7.003], [0.212, 10.734, 4.638], [0.281, 6.561, 9.374], [6.763, 4.514, 3.701], [5.811, 1.674, 10.349], [8.994, 3.768, 2.305], [6.095, 8.842, 2.953], [2.886, 7.344, 8.964], [3.863, 10.523, 4.773], [8.599, 0.045, 6.784], [1.354, 5.087, 0.98], [2.111, 5.468, 3.885], [3.589, 7.965, 2.931], [4.249, 1.973, 3.959], [0.686, 7.916, 1.005], [0.212, 7.192, 7.012], [5.584, 8.285, 0.38], [6.948, 6.448, 1.886], [6.65, 3.583, 6.31], [10.339, 9.749, 2.373], [6.637, 4.312, 9.428], [9.6, 0.318, 9.501], [8.562, 1.374, 0.247], [10.102, 5.533, 4.538]], "Ti": [[2.643, 9.128, 9.105], [3.391, 0.386, 3.214]], "Zr": [[2.438, 8.591, 1.323], [9.928, 8.02, 1.221], [8.388, 5.637, 3.113], [4.249, 0.24, 10.684], [2.213, 2.369, 8.023], [7.397, 5.756, 8.443], [10.52, 8.253, 8.798], [5.174, 3.494, 2.677], [2.169, 3.333, 4.005]]}}, "run_times": ["melt and quench on the learned potential PET-MAD-S 1.6 (with VASP's single points, to correct its pressure), 6 runs (99 to 102 atoms): 10,118 to 17,154 s each on 4 vCPUs (AMD EPYC).", "r²SCAN+rVV10 relaxation in VASP, 6 runs (99 to 102 atoms): 686 to 1,442 s each on 16 vCPUs (AMD EPYC, Intel Xeon).", "r²SCAN response to a field in VASP, 4 runs (99 to 102 atoms): 1,834 to 3,374 s each on 16 vCPUs (AMD EPYC, Intel Xeon).", "r²SCAN+rVV10 force constants in VASP, 4 runs (99 to 102 atoms): 685 to 3,382 s each on 16 vCPUs (AMD EPYC, Intel Xeon).", "r²SCAN+rVV10 elastic constants in VASP, 6 runs (99 to 102 atoms): 994 to 2,285 s each on 16 vCPUs (AMD EPYC, Intel Xeon).", "HSE06 levels in VASP, 4 runs (99 to 102 atoms): 248 to 470 s each on 16 vCPUs (AMD EPYC, Intel Xeon).", "r²SCAN optical spectrum in VASP, 4 runs (99 to 102 atoms): 975 to 1,398 s each on 16 vCPUs (AMD EPYC)."]}